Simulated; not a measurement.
{"formula": "Sc3Al", "space_group": "Immm", "property": "Bader charges", "method": {"name": "r²SCAN, with Bader's analysis of the density", "program": "our DFT code", "known_error": "In our tests on over 100 crystals, our DFT code's and VASP's mean charges of an element differed by 0.01 e in the median, and by about 0.3 e at most, in perchlorates, where our DFT code's match a calculation with all the electrons."}, "notes": ["A Bader charge is not an oxidation state: in a salt it's usually smaller, and in an alloy it also counts how the atoms share the space.", "Our own script averages the atoms' charges, and gives any maximum of the density on a bond between two like atoms of a non-metal or metalloid to those atoms.", "Electrons between the atoms, as in an electride, count as an atom's unless the density has a maximum there."], "caution": "Some of these results are doubtful; see the notes after them.", "structure": {"cell": {"a": 3.532, "b": 4.847, "c": 10.302}, "sites": [["Sc", "2a", 0, 0, 0], ["Sc", "4j", 0.5, 0, 0.2763], ["Al", "2c", 0.5, 0.5, 0]], "relaxed_in": "r²SCAN", "starting_structure": "a calculated one from the Alexandria database"}, "values": {"mean_charges_e": {"Sc": null, "Al": -2.23}, "mean_basin_volumes_Å3": {"Sc": 15.9, "Al": 34.9}, "electrons_outside_the_atoms_per_formula_unit": null}, "ground_state": {"method": "r²SCAN", "program": "our DFT code", "energy_above_hull_meV_per_atom": 48, "magnetic_order": "none"}, "notes_on_the_results": {"notes": ["The density has maxima away from the nuclei, whose 0.73 electrons per formula unit belong to no atom.", "Some are so faint that a small change of the density could remove them. Sc has +0.99 e with them and about +0.74 without, so its charge is not settled.", "The basins leave out 6% of the cell, where the density is under 0.001 electrons per bohr³ or belongs to no atom.", "The remaining notes are on the crystal's structure and ground state.", "The crystal lies 48 meV per atom above another structure of this formula, one from the Materials Project in space group P6_3/mmc."]}, "run_times": {"this_property": ["Our DFT code, r²SCAN single point with Bader charges (4 atoms, 2,560 k-points): 36 s on 4 vCPUs (Intel Xeon)."]}}